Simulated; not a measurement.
{"formula": "Hf3AuCN", "space_group": "P-3m1", "property": "orbital make-up of the electronic states", "method": {"name": "r²SCAN, with Löwdin's projections of the states", "program": "our DFT code", "known_error": "In our tests on 61 crystals, our DFT code and VASP agreed within 0.05 eV on a centre and 1 point on a share nine times in ten, but another choice of orbitals often changes a share by 10 to 60% of itself, and typically moves a centre by 0.1 eV, or by 0.3 for an early metal's d and 0.7 for a metal's p."}, "notes": ["Our DFT code projects the states on free atoms' orbitals, made orthogonal by Löwdin's method, and our own script averages over energy, so counts and shares are approximate.", "A shell's centre is the mean energy of the middle 80% of its filled states, over all its element's atoms, and its marks are the means around their 10% and 90% points. Its count includes its share of the bonds, so a formally empty shell has one too.", "What a shell has below the lowest energy that is counted, as in the 2s bands of N, O and F, is left out, so its count can be short.", "Energies are from the Fermi level, and states are counted down to −12 eV. A shell may have gaps between its marks, so its centre is a mean and needn't be a level. Weight in a distant band can pull a mark far out, and the centre too.", "Densities of states are of both spins, and are converged to about 5%, except beside narrow peaks and in dips. Those at the Fermi level are averaged over about 0.1 eV, so beside a steep edge they take in its tail.", "The rest of the states lies in shells that aren't named, such as most elements' outer s, or in no orbital, as between the atoms. Most metals' empty p shells aren't projected on, so their neighbours' counts and shares take in part of that weight.", "These states are calculated without spin–orbit coupling, which would split Au 5d and Hf 5d."], "structure": {"cell": {"a": 3.271, "c": 19.113}, "sites": [["Hf", "1a", 0, 0, 0], ["Hf", "1b", 0, 0, 0.5], ["Hf", "2d", "1/3", "2/3", 0.133], ["Hf", "2d", "1/3", "2/3", 0.3643], ["Au", "2c", 0, 0, 0.2462], ["C", "2d", "1/3", "2/3", 0.5725], ["N", "2d", "1/3", "2/3", 0.9323]], "relaxed_in": "r²SCAN", "starting_structure": "a calculated one from the Open Quantum Materials Database"}, "values": {"filled_shells": {"Hf 5d": {"electrons_per_atom": 2.7, "centre_eV": -3.45, "lower_mark_eV": -7.6, "upper_mark_eV": -0.5}, "Au 5d": {"electrons_per_atom": 9.5, "centre_eV": -4.94, "lower_mark_eV": -5.9, "upper_mark_eV": -3.5}, "C 2p": {"electrons_per_atom": 3.4, "centre_eV": -3.32, "lower_mark_eV": -5.3, "upper_mark_eV": -2.0}, "N 2p": {"electrons_per_atom": 4.1, "centre_eV": -5.83, "lower_mark_eV": -7.4, "upper_mark_eV": -4.2}}, "states_at_the_fermi_level_per_eV_per_atom": 0.28, "mean_states_per_eV_per_atom_in_ranges_from_the_fermi_level": {"−1.5 to 0 eV": 0.37, "−0.3 to 0 eV": 0.37, "0 to 0.3 eV": 0.36, "0 to 1.5 eV": 0.36}, "shares_at_the_fermi_level_percent": {"Hf 5d": 68, "N 2p": 5, "Au 5d": 5, "C 2p": 4, "the rest": 18}, "states_at_the_fermi_level_per_eV_per_atom_of_its_element": {"Hf 5d": 0.38, "Au 5d": 0.081, "C 2p": 0.07, "N 2p": 0.085}}, "ground_state": {"method": "r²SCAN", "program": "our DFT code", "energy_above_hull_meV_per_atom": 85, "magnetic_order": "none"}, "notes_on_the_results": {"notes": ["Within 1.5 eV of the Fermi level the density of states, per eV and atom and averaged over about 0.1 eV, is highest (0.51) at +0.30 eV. Within 1.5 eV of the Fermi level it is lowest (0.22) at −1.35 eV."]}, "run_times": {"this_property": ["Our DFT code, r²SCAN single point with density of states (12 atoms, 507 k-points, 2,116-point k-mesh for the density of states): 20 s on 16 vCPUs (AMD EPYC)."]}}